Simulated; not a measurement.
{"formula": "CuGaMo2O8", "space_group": "C2/c", "property": "refractive index and optical absorption", "method": {"name": "r²SCAN by independent particles, moved to HSE06's gap, without excitons, local fields, phonons or spin–orbit coupling", "program": "dft", "known_error": "In our tests on 54 crystals with direct gaps over 1.2 eV, it missed the refractive index measured below the gap by 3% on average, while Abbe numbers were about a quarter too high, and absorption near the edge was often only half the measured."}, "notes": ["The onsets share the error of HSE06's gap. In our tests on nine compounds of Cu with an early transition metal, HSE06 was usually too wide, by 0.3 eV on average, and in two such oxides of Ag it was within 0.25.", "Coordinates of k are in the reciprocal axes of the conventional cell.", "The remaining notes are on the crystal's structure and ground state.", "r²SCAN puts Cu's and Ag's filled d levels too high, so such a compound's gap is typically 0.8 to 1.5 eV too narrow, and can close."], "values": {"refractive_index_at_long_wavelengths": 3.06, "electronic_permittivity": 9.35, "refractive_index_at_589_nm": 3.48, "refractive_index_at_589_nm_by_polarisation": {"along b": 2.97, "at 27° from c": 3.51, "at 27° from a": 3.93}, "birefringence_at_long_wavelengths": 0.443, "birefringence_at_589_nm": 0.966, "abbe_number": null, "onset_of_direct_absorption_at_1_per_μm_eV": 1.45, "onset_above_band_gap_eV": 0.23, "onset_of_direct_absorption_at_10_per_μm_eV": 1.53, "direct_absorption_at_589_nm_per_μm": 31, "efficiency_of_an_ideal_solar_cell_0.5_μm_thick_by_direct_absorption_percent": 26.0}, "structure": {"cell": {"a": 9.187, "b": 11.347, "c": 4.879, "beta": 90.19}, "sites": [["Cu", "4e", 0, 0.1611, 0.25], ["Ga", "4e", 0, 0.6634, 0.25], ["Mo", "8f", 0.2478, 0.0927, 0.7475], ["O", "8f", 0.1186, 0.3164, 0.0832], ["O", "8f", 0.1203, 0.195, 0.6037], ["O", "8f", 0.1355, 0.4406, 0.5754], ["O", "8f", 0.142, 0.0501, 0.0567]], "relaxed_in": "r²SCAN", "starting_structure": "a guess, made by putting other elements into another crystal's structure, and relaxing or resizing it with learned potentials"}, "ground_state": {"method": "r²SCAN", "program": "dft", "energy_above_hull_meV_per_atom": 0, "magnetic_order": "none"}, "notes_on_the_results": {"notes": ["Every transition is moved up by 0.71 eV, which makes the least direct gap 1.45 eV, as in HSE06. The band gap in HSE06 is 1.22 eV, and without phonons nothing is absorbed between the two.", "The transition across r²SCAN's least direct gap, at a point near k = (0.72, 0.06, 0.33), is weak: its Kane energy 2|p|²/m is 0.13 eV, as a mean over polarisations. No transition at that point up to 3.0 eV higher has a mean Kane energy of 1 eV. But absorption is strong just above that gap, so the transition across the least direct gap doesn't describe the edge.", "The polarisations' onsets lie close together: their spread, from where one reaches 1 per μm to where all do, is 0.04 eV.", "Up to 8 eV, the mean ε₂, smoothed by 0.1 eV, has peaks of 11 at 2.3 eV and 7.3 at 5.3 eV.", "Light of 589 nm lies above the direct gap, so the index there is the real part of a complex one, which we haven't tested and which can change fast with the wavelength. The mean index doesn't rise from 656 nm to 486, where it is 3.49 and 2.60, so it has no Abbe number.", "Sunlight (AM1.5G) offers 39.2 mA/cm² above the band gap of 1.22 eV, of which a film 500 nm thick on a mirror, with no reflection at its front, absorbs 30.9 by direct transitions. With only the radiative loss of a perfect absorber with that gap, a film's efficiency would be 26.0%."]}, "run_times": {"this_property": ["HSE06 single point with band energies (24 atoms, 54 k-points, bands at 7 k-points): 41 s on 16 vCPUs (AMD EPYC).", "r²SCAN single point with independent-particle optics (24 atoms, 120 k-points, 60-point k-mesh for the optics, 189 bands, k·p interpolation between the k-points): 31 s on 16 vCPUs (AMD EPYC).", "r²SCAN single point with independent-particle optics (24 atoms, 120 k-points, 1 k-point for the optics, 50 empty bands): 20 s on 16 vCPUs (AMD EPYC).", "Together these used 25 vCPU-minutes."]}}